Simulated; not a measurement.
{"formula": "Ta3Ru4Al", "space_group": "P4/mmm", "property": "magnetic moments under pressure", "method": {"name": "r²SCAN, from cells of slightly less and more volume with the shape and atoms relaxed, at 0 K", "program": "dft", "known_error": "In our tests of r²SCAN on three strongly magnetic metals, the net moment's fall with pressure was within 12% of the measured one in two of them, but three times too small in YFe₂, and in 29 crystals whose d ln m/d ln V was 1 or more, another meta-GGA found no magnetic order in half, and typically differed by a factor of two in the rest."}, "notes": ["The values leave out spin–orbit coupling."], "caution": "The crystal's structure or ground state is in some doubt; see the notes after the results.", "structure": {"cell": {"a": 3.077, "c": 12.829}, "sites": [["Ta", "1a", 0, 0, 0], ["Ta", "2g", 0, 0, 0.2615], ["Ru", "2h", 0.5, 0.5, 0.1396], ["Ru", "2h", 0.5, 0.5, 0.3824], ["Al", "1b", 0, 0, 0.5]], "relaxed_in": "r²SCAN", "starting_structure": "a calculated one from the Alexandria database"}, "values": {"log_moment_slope_with_log_volume": 1.77, "hydrostatic_bulk_modulus_GPa": 252}, "ground_state": {"method": "r²SCAN", "program": "dft", "energy_above_hull_meV_per_atom": 81, "magnetic_order": "antiferromagnetic", "kind_of_order_is_decided_in_this_method": false}, "notes_on_the_results": {"notes": ["With 2% less and more volume (steps of 0.02 in ln V), and the shape and atoms relaxed, in the same magnetic order, the pressure changes by +5.25 and −4.83 GPa, which is a bulk modulus of 252 GPa. Each 1% of volume changes a by 0.31% and c by 0.38%.", "The integral of the spin density's size, which is 0.11 μB per atom, changes by −4.12% when squeezed and by +2.95% when stretched, so d ln m/d ln V is 1.77.", "The remaining notes are on the crystal's structure and ground state.", "The magnetic order is undecided, since the lowest states are too close to rank with confidence. DFT often gives a metal weak moments that the real one lacks, so this one's may not be real."]}, "run_times": {"this_property": ["r²SCAN relaxation in a fixed cell, 7 runs (16 atoms, 392 k-points, spin-polarised): from 24 s (3 steps) to 58 s (4 steps) on 16 vCPUs, summing to 4.0 min."]}}